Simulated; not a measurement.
{"what": "The passage of one Sn atom through monolayer 1T-PtSe₂ with two Se vacancies, one in each face and as close as they can be.", "series": ["Metals through monolayer 1T-PtSe₂ with two Se vacancies, one in each face and as close as they can be (the metal changes)", "Sn through openings in monolayer 1T-PtSe₂ (the opening changes)", "Sn through sheets with two chalcogen vacancies, one in each face and as close as they can be (the sheet changes)"], "method": "Plane-wave PAW DFT in our DFT code, with a smooth cutoff about 570 eV, Gaussian smearing of 0.01 eV, a dipole correction and a search for lower electronic states at each minimum and top. Structures, and every value that names no other method, are from r²SCAN+rVV10 on Γ alone, at its own lattice constant. The values of HSE06+rVV10, rev-vdW-DF2, RPBE are single points at those structures, and not their own minima or saddles. HSE06's rVV10 has our DFT code's own fitted damping. RPBE has no dispersion. Each value under energies includes the change that r²SCAN+rVV10 gave on a Γ-centred 3×3 k-mesh. The periodic cell is neutral, with one guest, and the sheet free-standing, with no substrate, metal film or field. Energies are static, with no zero-point or thermal terms, and with collinear spin and no spin–orbit coupling.", "search": "The learned potential PET-MAD-S 1.6 proposed the structures: it dropped the atom on up to ten spots of each face (or of one, where they're alike) and put it at 16 random places in the sheet, all within 3.4 Å of the defect's middle, and relaxed 15 ways through, of which 3 had their minima relaxed in DFT. The minima and tops given here were then relaxed in r²SCAN+rVV10, with every atom free and the cell fixed, the tops by a climbing elastic band. The atom was also dropped into the widest channel in r²SCAN+rVV10 itself. The path is the lowest over all those hops, which may be joined through copies by symmetry. Hops that looked far lower than the highest weren't climbed. No path was tried on which the atom stays behind in place of one of the sheet's, so a lower route may exist. The landings and the path were chosen on the coarser k-mesh. In choosing the deepest minimum, one more within 0.15 eV of the lowest was also compared on the finer one.", "lab_check": "The barriers are unchecked, as we found no measured one for a metal's passage through a known opening. Against related measurements, mostly on supported sheets or bulk crystals, r²SCAN+rVV10 missed two of our marks. Taking a top under the free atom's energy plus 0.3 eV as passable, it gave 4 of 5 reported outcomes (3 of them inferred with DFT's help), but not the only one that was blocked, Au at bilayer silica. For K on graphene it gave a binding 46% (0.46 eV) stronger, and a height just over 7% lower, than those on graphite, against marks of 25% and 7%. It met our marks on 6 bond lengths in graphene's holes (1.2% off on average; 4 are EXAFS fits of N-doped carbon powders) and on adatoms' sites and magnetism (5 of 6 right, but not Co's site).", "known_errors": "The search can miss a lower path or minimum. A second one, with other random starts and twice the effort, moved 5 of 58 random cases' barriers by over 0.1 eV: one down by 0.4 eV (53%), and four up by 8 to 14%. Another learned potential led DFT to a barrier over 0.1 eV lower in 2 of 27 (by 4 to 5%), and to such a deeper minimum in 1 of 28 (by 7% of its binding). Cells about twice as large moved 10 barriers by 0.05 eV on average (1.5% of their mean, but 45% of the smallest), and their binding energies by up to 7%, though the cases that depend most on the k-mesh weren't among them. In 4 cases VASP, on the same structures, differed by up to 0.02 eV in the barrier (at most 8%) and up to 0.13 eV in the binding energy (29% of that one).", "definitions": "A minimum counts if the guest has pulled none of the sheet's atoms from its place and lies within 4.2 Å of the defect's axis, or else only where no other was found. A landing is the lowest such one that an atom dropped from that side relaxed into, which can lie within the sheet, or at which the proposed paths stopped at over 1.8 Å from the middle on that side, if the way from there has the same top. A barrier is the path's top over that landing, so it leaves out the energy to get away again afterwards. The binding energy is the free atom's and the empty sheet's, less that of the deepest minimum that counts, which needn't lie on the path. A height is over the sheet's middle plane, as that lies about the atom. The solid metal is β-Sn.", "doubts": ["Some of these results are doubtful; see the notes after them."], "empty_sheet": {"cell": "Pt16Se30", "unstrained_lattice_constant_A": 3.684, "faces_are_alike": true, "widest_straight_channel_radius_to_the_nuclei_A": 2.01, "cell_moment_muB": {"r²SCAN+rVV10": 0.0, "HSE06+rVV10": 0.0, "rev-vdW-DF2": 0.0, "RPBE": 0.0}, "highest_filled_and_lowest_empty_level_from_the_upper_vacuum_eV": {"r²SCAN+rVV10": [-5.62, -4.86], "HSE06+rVV10": [-5.77, -4.76]}, "about": "This is the lowest form that was found from starts near the plain cut. One whose atoms have hopped to other sites could be lower.", "largest_move_as_the_opening_relaxed_A": 0.13}, "free_atom_moment_muB": {"r²SCAN+rVV10": 2.0, "HSE06+rVV10": 2.0, "rev-vdW-DF2": 2.0, "RPBE": 2.0}, "outcome": "In r²SCAN+rVV10 the opening holds the atom 2.9 eV more tightly than the perfect sheet does, so getting away costs more than passing.", "energies": {"barrier_from_above_eV": {"r²SCAN+rVV10": 1.35, "HSE06+rVV10": 1.25, "rev-vdW-DF2": 1.41, "RPBE": 1.44}, "binding_energy_eV": {"r²SCAN+rVV10": 4.47, "HSE06+rVV10": 4.71, "rev-vdW-DF2": 4.0, "RPBE": 3.04}, "top_over_the_free_atom_eV": {"r²SCAN+rVV10": -3.02, "HSE06+rVV10": -3.22, "rev-vdW-DF2": -2.78, "RPBE": -1.89}, "top_over_the_deepest_minimum_eV": {"r²SCAN+rVV10": 1.45, "HSE06+rVV10": 1.49, "rev-vdW-DF2": 1.22, "RPBE": 1.15}, "deepest_minimum_over_the_solid_metal_eV": {"r²SCAN+rVV10": -1.08}, "top_over_the_solid_metal_eV": {"r²SCAN+rVV10": 0.37}, "deepest_minimum_over_an_adatom_on_the_perfect_sheet_eV": {"r²SCAN+rVV10": -2.85, "HSE06+rVV10": -3.11, "rev-vdW-DF2": -2.29, "RPBE": -1.97}, "top_over_an_adatom_on_the_perfect_sheet_eV": {"r²SCAN+rVV10": -1.4, "HSE06+rVV10": -1.62, "rev-vdW-DF2": -1.07, "RPBE": -0.82}}, "rates": {"about": "log₁₀ of the passages a second of an atom at the upper landing, by Arrhenius's law with an assumed, and not calculated, attempt frequency of 10¹³ per second. It leaves out getting away on the far side, and the atom's leaving by easier ways.", "at_100_C": {"r²SCAN+rVV10": -5.2, "HSE06+rVV10": -3.9, "rev-vdW-DF2": -6.0, "RPBE": -6.4, "spread_in_decades": 2.6}, "at_400_C": {"r²SCAN+rVV10": 2.9, "HSE06+rVV10": 3.6, "rev-vdW-DF2": 2.4, "RPBE": 2.2, "spread_in_decades": 1.4}}, "landing_from_above": {"height_A": 1.89, "nearest_neighbours_A": {"Pt": [2.67, 2.67]}, "guest_hirshfeld_moment_muB": 0.0, "guest_bader_charge_e": 0.73, "largest_move_of_a_sheet_atom_A": 0.19, "cell_moment_muB": {"r²SCAN+rVV10": 0.0, "HSE06+rVV10": 0.0, "rev-vdW-DF2": 0.0, "RPBE": 0.0}, "highest_filled_and_lowest_empty_level_from_the_upper_vacuum_eV": {"r²SCAN+rVV10": [-5.45, -4.94], "HSE06+rVV10": [-5.69, -4.9]}}, "deepest_minimum": {"height_A": -1.15, "nearest_neighbours_A": {"Pt": [2.52, 2.52, 2.54]}, "guest_hirshfeld_moment_muB": 0.0, "guest_bader_charge_e": 0.95, "largest_move_of_a_sheet_atom_A": 0.38, "cell_moment_muB": {"r²SCAN+rVV10": 0.0, "HSE06+rVV10": 0.0, "rev-vdW-DF2": 0.0, "RPBE": 0.0}, "highest_filled_and_lowest_empty_level_from_the_upper_vacuum_eV": {"r²SCAN+rVV10": [-5.44, -4.96], "HSE06+rVV10": [-5.71, -4.91]}}, "top_of_the_path": {"height_A": -1.23, "nearest_neighbours_A": {"Pt": [2.58, 2.63], "Se": [2.75]}, "guest_hirshfeld_moment_muB": 0.08, "guest_bader_charge_e": 0.86, "sheet_bonds_opened": ["Pt–Se from 2.47 to 3.33 Å"], "largest_move_of_a_sheet_atom_A": 0.91, "cell_moment_muB": {"r²SCAN+rVV10": 0.0, "HSE06+rVV10": 0.0, "rev-vdW-DF2": 0.0, "RPBE": 0.0}, "highest_filled_and_lowest_empty_level_from_the_upper_vacuum_eV": {"r²SCAN+rVV10": [-5.25, -4.88], "HSE06+rVV10": [-5.55, -4.77]}, "energy_of_bending_the_sheet_alone_eV": 2.12}, "path": {"about": "From above to below, in r²SCAN+rVV10, without the finer mesh. Energies count from the landing from above, and the images' include the smearing's entropy.", "steps": [{"minimum_eV": 0.0, "height_A": 1.89, "nearest_neighbours_A": {"Pt": [2.67, 2.67]}}, {"hop": "climbed", "top_eV": 0.87, "images_height_A": [1.89, 1.12, 0.8, 0.34, 0.02], "images_eV": [0.0, 0.02, 0.87, 0.61, 0.5], "images_cell_moment_muB": [0.0, 0.0, 0.0, 0.0, 0.0]}, {"minimum_eV": 0.5, "height_A": 0.02, "nearest_neighbours_A": {"Pt": [2.51, 2.55, 2.73], "Se": [2.66]}}, {"hop": "climbed", "images_height_A": [0.02, -0.41, -0.93, -1.23, -1.43, -1.54, -1.89], "images_eV": [0.5, 0.62, 0.91, 1.18, 0.7, 0.17, 0.0], "images_cell_moment_muB": [0.0, 0.0, 0.0, 0.0, 0.0, 0.0, 0.0]}, {"minimum_eV": 0.0, "height_A": -1.89, "nearest_neighbours_A": {"Pt": [2.67, 2.67]}}], "crosses_this_far_from_the_axis_A": 0.9, "higher_paths_tops_eV": [1.35]}, "structures": {"about": "Cartesian positions in Å, from r²SCAN+rVV10, of the guest and of 24 of the sheet's atoms about its way.", "cell": [[14.737, 0.0, 0.0], [-7.368, 12.763, 0.0], [0.0, 0.0, 17.0]], "empty": ["Pt -0.85 1.48 0.00", "Se -0.89 3.64 1.27", "Se -2.71 2.59 -1.27", "Pt 2.74 -4.75 0.00", "Pt 0.85 -1.48 0.00", "Se 2.71 -2.59 1.27", "Se 0.89 -3.64 -1.27", "Pt 2.72 1.57 -0.09", "Se 4.52 0.53 1.29", "Se 2.66 -0.51 -1.37", "Pt 0.90 4.73 -0.05", "Se 2.72 3.66 1.29", "Se 0.89 2.56 -1.37", "Pt 4.55 -1.58 -0.05", "Se 4.64 2.68 -1.32", "Se -4.64 -2.68 1.32", "Pt -4.55 1.58 0.05", "Se -2.66 0.51 1.37", "Se -4.52 -0.53 -1.29", "Pt -0.90 -4.73 0.05", "Se 0.93 -5.83 1.37", "Pt -2.72 -1.57 0.09", "Se -0.89 -2.56 1.37", "Se -2.72 -3.66 -1.29"], "landing_from_above": ["Sn 0.79 0.46 1.92", "Pt -0.85 1.60 0.15", "Se -0.91 3.80 1.33", "Se -2.81 2.62 -1.38", "Pt 2.74 -4.76 -0.05", "Pt 0.96 -1.54 0.14", "Se 2.83 -2.69 1.33", "Se 0.86 -3.75 -1.38", "Pt 2.69 1.55 -0.08", "Se 4.53 0.51 1.31", "Se 2.68 -0.57 -1.32", "Pt 0.91 4.78 -0.04", "Se 2.70 3.67 1.31", "Se 0.84 2.61 -1.32", "Pt 4.59 -1.60 -0.04", "Se 4.63 2.67 -1.31", "Se -4.63 -2.67 1.32", "Pt -4.58 1.59 0.03", "Se -2.72 0.55 1.38", "Se -4.51 -0.53 -1.29", "Pt -0.92 -4.76 0.03", "Se 0.93 -5.84 1.32", "Pt -2.71 -1.57 0.10", "Se -0.89 -2.63 1.38", "Se -2.71 -3.65 -1.29"], "deepest_minimum": ["Sn -0.87 -0.51 -1.26", "Pt -0.92 1.79 -0.22", "Se -0.89 3.76 1.38", "Se -2.89 2.76 -1.41", "Pt 2.76 -4.78 0.04", "Pt 1.09 -1.69 -0.21", "Se 2.81 -2.65 1.38", "Se 0.94 -3.88 -1.41", "Pt 2.72 1.57 -0.09", "Se 4.52 0.53 1.32", "Se 2.87 -0.54 -1.41", "Pt 0.93 4.81 0.02", "Se 2.72 3.65 1.32", "Se 0.97 2.76 -1.41", "Pt 4.63 -1.60 0.02", "Se 4.62 2.67 -1.31", "Se -4.70 -2.71 1.46", "Pt -4.61 1.60 -0.02", "Se -2.65 0.57 1.18", "Se -4.67 -0.55 -1.32", "Pt -0.92 -4.79 -0.02", "Se 0.91 -5.84 1.35", "Pt -2.82 -1.63 -0.07", "Se -0.83 -2.58 1.18", "Se -2.81 -3.77 -1.32"], "top_of_the_path": ["Sn 0.17 -0.52 -1.21", "Pt -0.91 1.68 -0.25", "Se -0.90 3.71 1.29", "Se -2.89 2.74 -1.48", "Pt 2.80 -4.82 0.12", "Pt 1.07 -2.12 0.61", "Se 3.16 -2.78 1.67", "Se 0.93 -3.77 -1.16", "Pt 2.76 1.66 -0.18", "Se 4.51 0.57 1.25", "Se 2.89 -0.38 -1.57", "Pt 0.91 4.80 -0.03", "Se 2.71 3.66 1.27", "Se 0.94 2.76 -1.47", "Pt 4.60 -1.59 0.00", "Se 4.67 2.73 -1.39", "Se -4.71 -2.70 1.37", "Pt -4.60 1.62 -0.06", "Se -2.65 0.58 1.14", "Se -4.61 -0.50 -1.41", "Pt -0.97 -4.79 0.09", "Se 0.91 -5.87 1.43", "Pt -2.84 -1.58 -0.04", "Se -1.12 -2.62 1.38", "Se -2.76 -3.73 -1.31"]}, "notes_on_the_results": {"doubts": ["The finer k-mesh moved r²SCAN+rVV10's binding energy from 4.07 to 4.47 eV, so it probably depends on the cell's size too."]}, "run_times": ["relaxation with r²SCAN+rVV10 in our DFT code (3 atoms): 9 s on 8 vCPUs (AMD EPYC).", "starting structures, relaxed by the learned potential PET-MAD-S 1.6 (46 atoms): 24 s on 4 vCPUs (AMD EPYC).", "r²SCAN+rVV10 relaxations in our DFT code, with searches for lower electronic states, 23 runs (46 to 47 atoms): 107 to 1,231 s each on 16 vCPUs (AMD EPYC, Intel Xeon, Intel Xeon 6975P-C).", "a search for resting places and paths, by the learned potential PET-MAD-S 1.6 (47 atoms): 405 s on 8 vCPUs (AMD EPYC).", "r²SCAN+rVV10 climbing elastic band in our DFT code, with a search for lower electronic states at its top, 5 runs (47 atoms): 983 to 2,999 s each on 16 vCPUs (AMD EPYC, Intel Xeon).", "single points in our DFT code, with searches for lower electronic states, by r²SCAN+rVV10, rev-vdW-DF2, RPBE, 5 runs (1 to 47 atoms): 289 to 1,430 s each on 16 vCPUs (AMD EPYC, Intel Xeon, Intel Xeon 6975P-C).", "HSE06+rVV10 single point in our DFT code, started from r²SCAN+rVV10's, with searches for lower electronic states, 3 runs (47 atoms): 38 to 61 s each on one H100.", "single points in our DFT code, with searches for lower electronic states, by r²SCAN+rVV10 (46 atoms): 198 s on 16 vCPUs (AMD EPYC).", "HSE06+rVV10 single point in our DFT code, started from r²SCAN+rVV10's, with searches for lower electronic states, 2 runs (1 to 46 atoms): 33 to 36 s each on one H200.", "r²SCAN+rVV10 relaxation of the solid metal in our DFT code (2 atoms): 51 s on 8 vCPUs (AMD EPYC)."]}